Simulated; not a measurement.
{"formula": "Ti5Ge", "space_group": "Cmmm", "property": "magnetic moments under pressure", "method": {"name": "r²SCAN, from cells of slightly less and more volume with the shape and atoms relaxed, at 0 K", "program": "dft", "known_error": "In our tests of r²SCAN on three strongly magnetic metals, the net moment's fall with pressure was within 12% of the measured one in two of them, but three times too small in YFe₂, and in 29 crystals whose d ln m/d ln V was 1 or more, another meta-GGA found no magnetic order in half, and typically differed by a factor of two in the rest."}, "caution": "The crystal's structure or ground state is in some doubt; see the notes after the results.", "values": {"log_moment_slope_with_log_volume": 5.01, "hydrostatic_bulk_modulus_GPa": 114}, "structure": {"cell": {"a": 3.934, "b": 13.188, "c": 3.83}, "sites": [["Ti", "2a", 0, 0, 0], ["Ti", "4i", 0, 0.3382, 0], ["Ti", "4j", 0, 0.168, 0.5], ["Ge", "2c", 0.5, 0, 0.5]], "relaxed_in": "r²SCAN", "starting_structure": "a calculated one from the Alexandria database"}, "ground_state": {"method": "r²SCAN", "program": "dft", "energy_above_hull_meV_per_atom": 67, "magnetic_order": "antiferromagnetic"}, "notes_on_the_results": {"notes": ["With 2% less and more volume (steps of 0.02 in ln V), and the shape and atoms relaxed, in the same magnetic order, the pressure changes by +2.35 and −2.21 GPa, which is a bulk modulus of 114 GPa. Each 1% of volume changes a by 0.37%, b by 0.41% and c by 0.22%.", "The integral of the spin density's size, which is 0.42 μB per atom, changes by −11.16% when squeezed and by +8.87% when stretched, so d ln m/d ln V is 5.01.", "The remaining notes are on the crystal's structure and ground state.", "Only some starts reach its moments, and DFT often gives such a metal moments that the real one lacks, so this one's may not be real."]}, "run_times": {"this_property": ["r²SCAN relaxation in a fixed cell, 8 runs (6 atoms, 972 k-points, spin-polarised): from 20 s to 54 s (both of those: 1 step) on 16 vCPUs (AMD EPYC), summing to 4.6 min."]}}